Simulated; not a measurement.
{"material": "amorphous Al₈₆La₈Y₆ oxynitride with 30% N", "nominal_atomic_percent": {"Al": 37.32, "La": 3.47, "N": 16.98, "O": 39.62, "Y": 2.6}, "how_its_cells_were_made": "The learned potential PET-MAD-S 1.6 cooled 6 melts of about 99 atoms (starting temperature 3400 to 3700 K) at 74 to 82 K/ps, with its pressure corrected to DFT's, to 45% of their starting temperature, and then to 300 K in a few ps. VASP, in r²SCAN+rVV10 without spin, then relaxed each glass's atoms and volume at 0 K. Springs kept the hot anions from pairing. So fast a quench leaves more disorder than a real glass has, and the composition may really crystallise or unmix.", "cell": "Number 3 of 6. One cell's values scatter about the glass's.", "atoms_in_the_cell": {"Al": 36, "La": 3, "N": 16, "O": 39, "Y": 3}, "structure": {"method": "A learned potential's quench, last relaxed in r²SCAN+rVV10 by our DFT code.", "cubic_cell_side_angstrom": 10.505, "positions_angstrom": {"Al": [[3.91, 0.66, 1.74], [6.87, 5.94, 10.38], [4.76, 1.51, 6.37], [6.45, 6.01, 2.9], [4.37, 1.89, 9.49], [7.8, 1.77, 5.95], [1.31, 8.84, 4.14], [4.22, 9.28, 5.13], [2.1, 3.68, 8.42], [0.19, 5.8, 3.79], [2.54, 6.92, 6.09], [9.4, 8.9, 3.03], [4.72, 4.38, 6.83], [1.51, 5.09, 0.63], [6.85, 8.13, 5.12], [2.35, 3.33, 2.65], [4.62, 8.37, 2.38], [4.46, 5.0, 1.67], [8.89, 5.7, 1.35], [6.22, 2.71, 1.54], [5.45, 7.01, 7.15], [8.42, 7.42, 8.12], [9.74, 4.98, 9.55], [4.47, 8.98, 9.75], [8.67, 0.71, 0.69], [3.96, 5.94, 9.45], [9.16, 0.19, 8.33], [0.65, 2.12, 9.88], [2.29, 3.9, 5.25], [5.21, 3.42, 3.93], [2.54, 0.15, 9.63], [9.42, 9.45, 6.06], [7.28, 8.35, 0.76], [1.05, 0.4, 1.64], [3.66, 6.04, 4.18], [0.25, 5.38, 6.86]], "La": [[1.36, 1.29, 6.41], [0.88, 7.96, 9.3], [9.7, 2.89, 2.89]], "N": [[8.16, 4.57, 10.45], [9.38, 5.84, 8.02], [4.58, 6.57, 2.68], [9.42, 8.92, 7.91], [0.78, 3.97, 9.75], [2.51, 1.92, 9.07], [4.24, 0.27, 10.41], [2.87, 8.11, 4.73], [8.35, 9.11, 4.58], [10.31, 1.55, 0.93], [3.57, 4.14, 3.79], [8.38, 9.58, 1.58], [1.24, 3.82, 6.82], [6.04, 4.23, 2.49], [4.16, 6.03, 6.09], [7.41, 6.73, 1.55]], "O": [[8.91, 0.59, 6.61], [5.16, 1.67, 2.67], [10.35, 6.17, 0.4], [5.53, 2.77, 10.47], [7.65, 1.75, 1.7], [5.46, 8.58, 0.75], [3.42, 9.64, 2.41], [9.18, 5.14, 2.94], [5.19, 5.53, 0.11], [2.92, 9.17, 8.76], [7.26, 7.24, 6.81], [7.46, 7.52, 9.62], [3.65, 4.54, 8.43], [5.58, 9.07, 3.79], [5.32, 1.94, 7.99], [3.61, 0.29, 5.83], [4.76, 7.42, 8.77], [0.17, 1.04, 8.55], [8.1, 3.09, 7.02], [3.05, 4.11, 1.09], [0.6, 9.64, 5.58], [2.48, 6.39, 10.29], [1.37, 6.76, 7.32], [8.08, 0.91, 9.52], [1.06, 4.69, 2.39], [1.84, 5.72, 4.77], [1.38, 9.93, 0.22], [6.12, 5.09, 7.81], [0.13, 7.57, 3.44], [6.88, 6.48, 4.49], [5.41, 8.57, 6.22], [6.23, 1.04, 5.51], [3.65, 2.93, 6.2], [8.36, 1.87, 4.31], [1.33, 2.73, 4.19], [0.43, 9.98, 2.99], [5.94, 3.79, 5.47], [9.87, 5.43, 5.33], [2.4, 1.59, 1.97]], "Y": [[7.04, 0.31, 3.45], [7.13, 3.1, 8.92], [7.78, 5.11, 6.08]]}}, "density": {"method": "The volume that VASP's r²SCAN+rVV10 gave after the learned potential's quench.", "known_error": "It was 4% from the measured density (root mean square) in 45 oxide glasses and dense films.", "g_per_cm3": 3.59}, "thermal_conductivity": {"method": "Calculated by the harmonic theory of Allen and Feldman, in r²SCAN+rVV10 without spin, by our plane-wave PAW DFT code. That relaxed the cell's atoms again at its volume, to 0.003 eV/Å, and found its force constants by perturbation theory, at 500 eV and Γ. They were interpolated to 4×4×4 wavevectors, with the long-ranged forces of the Born charges. A mode's diffusivity sums its couplings to the others by the heat flux, and we gave that sum's delta function a Gaussian's standard deviation of 1.5 meV, which is four spacings of the lower half of the modes. The modes have Bose–Einstein statistics, and the structure is frozen at every temperature. Anharmonicity, the long free paths of sound waves, any electrons' heat and a film's interfaces are left out.", "known_error": "It usually reads low, and it failed its check on films. For about 55 bulk oxide glasses at room temperature, it gave a median 0.8 of the measured value, and 0.65 to 1.1 for eight in ten. About a quarter of those were measured as diffusivities, which we multiplied by our own heat capacities. For 19 oxide and nitride films the median was 0.8 too, but that range was 0.5 to 1.6, and it predicted the changes between one laboratory's films no better than assuming none. In–Zn and In–Ga–Zn oxides read 0.45 to 0.75, and no oxide of Hf or Zr could be checked. Other temperatures are nearly unchecked, and the cold values can be much lower still, as Si₃N₄'s was at 100 K.", "at_300_k_w_per_m_k": 1.15, "along_x_y_and_z_at_300_k_w_per_m_k": [1.11, 1.12, 1.23], "by_temperature_w_per_m_k": {"100 K": 0.448, "150 K": 0.704, "200 K": 0.9, "250 K": 1.04, "300 K": 1.15, "400 K": 1.29, "500 K": 1.36, "600 K": 1.41}}, "dielectric_response": {"method": "Perturbation theory in r²SCAN+rVV10 by our DFT code, on a shifted 2×2×2 mesh, with the ions' part from the harmonic modes at Γ. One soft mode can dominate that part in a cell.", "known_error": "These weren't themselves checked against measurements. In 356 oxide cells both constants were a median 2% above those of a method in VASP, whose static constant erred by about 25% against measured oxides. That one was 1.6 to 1.8 times too high for five of nine films with much La or Zr, and only 0.4 to 0.6 of the four highest measured constants, those of Nb₂O₅, SrTa₂O₆, LaLuO₃ and a bismuth borate.", "electronic_dielectric_constant": 3.44, "static_dielectric_constant": 11.2, "mean_born_charges_e": {"Al": 2.64, "La": 3.97, "N": -2.31, "O": -2.07, "Y": 3.64}}, "run_times": ["r²SCAN+rVV10 relaxation, perturbation theory with a field and Allen–Feldman sums in our DFT code (97 atoms): 372 s on 16 vCPUs (AMD EPYC)."]}